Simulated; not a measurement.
{"molecule": "GeH3(SMe)", "what": "The cross section and rate for the ionisation of (methanethiolato)germane by electrons, with its polarisability, in the gas", "formula": "CH6GeS", "ligands": {"SMe": "methanethiolato"}, "about": "Each species is calculated as one molecule in vacuum, in its lowest form found. Molecules are chosen to fill series, and some have never been made.", "series": ["The ions of MH3(SMe), in the gas", "The ions of Ge(SMe)X3, in the gas", "The ions of GeH3X, in the gas", "The ions of GeH₄₋ₙ(SMe)ₙ, in the gas"], "method": {"structure": "The lowest form found of the neutral, a singlet, from starts that the learned potential OrbMol-v2 proposed. It was relaxed in ωB97X-D3(BJ), in PySCF.", "cross_section": "The binary-encounter-Bethe (BEB) model of Kim and Rudd (Phys. Rev. A 50, 3954), a formula with no fitted constant, on the binding and kinetic energies of Hartree–Fock orbitals from PySCF 2.15.1. Those are in def2-TZVP. The level with the largest share (96%) of the orbital that ωB97X-D3(BJ)'s ion lacks is moved to ωB97M-V's vertical ionisation energy, as is any that lies above that, and the others keep Hartree–Fock's energies, which are often too deep. The rates depend strongly on those levels, so they're rougher than the peak. It's the total over all the ions that a collision gives, but leaves out excitation followed by autoionisation. Orbitals of like energies are listed together. Atoms beyond Ne have that basis uncontracted, and SBKJC core potentials, after Huo and Kim (Chem. Phys. Lett. 319, 576). Ionisation from those cores is left out.", "on_G₀W₀'s_levels": "The same sum, on ωB97X-D3(BJ)'s orbitals in that basis, with their binding energies from PySCF's G₀W₀ (density-fitted, by analytic continuation), and with no level moved. Each estimates a band of the photoelectron spectrum, without spin–orbit coupling, though beyond about 20 eV a real band often breaks up into satellites. Levels that DFT puts deeper than 40 eV only keep DFT's energies, and are marked so. A level's make-up is Löwdin's, in the free atoms' orbitals.", "dipole_and_polarisability": "ωB97M-V without its VV10 term, in PySCF, with all electrons in x2c-TZVPPall and diffuse functions. The polarisability is the electronic part alone, from the dipole in small static fields."}, "checks_against_measurements": ["On 13 measured peak cross sections of main-group molecules (etchants, CO2 and halides of Si, Ga, Ge and Sn), BEB on Hartree–Fock's levels is off by a mean of 1.54 Å² (20.6%), and it misses the limits that were set beforehand (20% in values, 50% in their differences, and 85% of those with the right sign). Its mean signed error is -9.8%, and its largest is 3.71 Å². Its differences between related molecules are 38% off, and 10 of the 11 that are clearly not zero have the right sign. On those 13, BEB on G₀W₀'s levels is off by 22.7%, and misses the limits too. On 7 more (alcohols, oxides of nitrogen and C2H2), which are too few to judge, the two are off by 12.5% and 20.6%, or 16.1% and 19.5% with a rough value for SiMe4.", "The rates, and the cross sections away from the peak, aren't checked.", "On 240 measured photoelectron bands up to 20 eV, of 50 small closed-shell molecules with no metal (matched in order), G₀W₀ is off by a mean of 0.24 eV (1.6%) and at most 1.0 eV, which passes the limit of 3% that was set beforehand. On 58 measured first bands of closed shells, many with heavy atoms, G₀W₀ is off by a mean of 0.15 eV (1.3%) and at most 0.5 eV, which passes the limit of 3% that was set beforehand. Radicals' aren't checked.", "On 16 measured polarisabilities (of hydrides, halides, three metallocenes and OsO4), ωB97M-V is off by a mean of 0.31 Å³ (3.6%), which passes the limit of 6% that was set beforehand, as do its trends. It had no case like this one, so this counts as unchecked."], "vertical_ionisation_energy_eV": {"ωB97M-V": 8.98, "PBE0-D3(BJ)": 8.86, "r²SCAN-D4": 8.8, "B2GP-PLYP-D3(BJ)": 8.94, "CCSD(T)": 9.04}, "Hartree–Fock_orbitals_[binding_eV,kinetic_eV,electrons]": [[9.6, 19.7, 2, "moved to the ionisation energy"], [11.2, 19.3, 2], [12.7, 18.9, 2], [13.1, 14.2, 2], [13.9, 19.6, 2], [16.2, 24.6, 4], [19.7, 11.7, 2], [23.5, 21.5, 2], [28.1, 23.0, 2], [306.4, 436.0, 2]], "BEB_cross_section_Å²": {"10 eV": 0.231, "12 eV": 0.779, "15 eV": 2.21, "20 eV": 4.91, "30 eV": 8.53, "50 eV": 11.0, "70 eV": 11.2, "100 eV": 10.5, "200 eV": 7.87, "500 eV": 4.41, "1000 eV": 2.62}, "its_peak": {"eV": 63, "Å²": 11.2}, "BEB_rate_coefficient_for_Maxwellian_electrons_m³_per_s": {"kT = 2 eV": {"value": 4.2e-16, "with_the_methods'_highest_and_lowest_ionisation_energies": [4.1e-16, 4.6e-16]}, "kT = 3 eV": {"value": 3.1e-15, "with_the_methods'_highest_and_lowest_ionisation_energies": [3e-15, 3.2e-15]}, "kT = 5 eV": {"value": 1.8e-14, "with_the_methods'_highest_and_lowest_ionisation_energies": [1.8e-14, 1.9e-14]}, "kT = 10 eV": {"value": 8.7e-14, "with_the_methods'_highest_and_lowest_ionisation_energies": [8.7e-14, 8.9e-14]}}, "on_G₀W₀'s_levels": {"G₀W₀_levels_[binding_eV,kinetic_eV,electrons,make-up]": [[9.2, 20.1, 2, "86% S 3p"], [10.9, 19.7, 2, "62% S 3p"], [12.2, 18.8, 2, "44% H 1s, 27% Ge 4p"], [12.6, 14.5, 2, "53% H 1s, 39% Ge 4p"], [13.3, 20.4, 2, "31% S 3p, 22% C 2p"], [15.2, 24.7, 4, "55% C 2p, 33% H 1s"], [18.1, 12.4, 2, "36% Ge 4s, 33% H 1s"], [20.8, 22.5, 2, "26% S 3s, 23% H 1s"], [24.3, 22.3, 2, "34% S 3s, 32% C 2s"], [280.3, 435.5, 2, "99% C 1s", "DFT's"]], "BEB_cross_section_Å²": {"10 eV": 0.173, "12 eV": 0.756, "15 eV": 2.4, "20 eV": 5.41, "30 eV": 9.34, "50 eV": 11.9, "70 eV": 12.0, "100 eV": 11.2, "200 eV": 8.37, "500 eV": 4.67, "1000 eV": 2.77}, "its_peak": {"eV": 62, "Å²": 12.1}, "BEB_rate_coefficient_for_Maxwellian_electrons_m³_per_s": {"kT = 2 eV": 4.3e-16, "kT = 3 eV": 3.2e-15, "kT = 5 eV": 2e-14, "kT = 10 eV": 9.5e-14}, "agreement": "Its first level, at 9.18 eV, is 2% above ωB97M-V's vertical ionisation energy. Its peak is 8% above that on Hartree–Fock's levels, and its rate at kT = 3 eV is 6% above theirs."}, "in_ωB97M-V": {"dipole_moment_D": 1.39, "mean_polarisability_Å³": 10.1}, "atoms_in_ωB97X-D3(BJ)_Å": "Ge 0.000 0.000 0.000; H 1.462 0.014 -0.449; H -0.493 1.424 0.298; H -0.175 -0.861 1.260; C -2.814 -0.779 -0.861; S -1.180 -0.862 -1.648; H -3.085 0.251 -0.626; H -3.535 -1.178 -1.574; H -2.844 -1.385 0.046", "run_times": ["ωB97X-D3(BJ) relaxations of a neutral species, with its vibrations, and its single points in four functionals and with spin–orbit coupling, and its ions at that structure, its Hartree–Fock orbitals and its dipole in small fields, in PySCF (9 atoms): 252 s on 4 vCPUs (AMD EPYC).", "ωB97X-D3(BJ) single points of a neutral and its cation, with the neutral's Hartree–Fock orbitals and G0W0 levels, in PySCF (9 atoms): 63 s on 4 vCPUs (Intel Xeon)."]}